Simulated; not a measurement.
{"material": "amorphous La₀.₇B₀.₃O₁.₅ on Si", "family": "amorphous insulators on silicon, germanium and other cubic channels", "design": {"channel": "Si", "host": "La", "guest": "B", "share": 0.3, "nitrogen": 0}, "what": "one cell of amorphous La₀.₇B₀.₃O₁.₅", "formula": "La28B12O60", "method": "Quenched from the melt with the learned potential PET-MAD, which also gave the vibrations, and relaxed with its cell in r²SCAN (our DFT code). The gap with vibrations is from one snapshot, so its difference from the gap at rest is noisy. A gap is at Γ. It passes over one filled level for every 20 anions, and up to as many empty ones that are spread over fewer than ten atoms. The optical permittivity is from r²SCAN in VASP.", "check_against_measurements": {"summary": "This method failed its check, against internal photoemission from one group on 12 channels and photoemission from seven groups on silicon. Between channels, a change in the insulator's conduction edge over the channel's valence edge was 0.68 eV off (root mean square), where 0.5 was allowed and predicting no change gives 0.70. A change of insulator was 0.69 eV off for electrons, against 0.64, and 0.87 for holes, against 0.92. Without silica, both were about twice as far off as predicting no change. Against internal photoemission, the conduction edges of insulators other than silica lay 0.5 eV too low on silicon, on average, and 0.5 eV too high on germanium. Barriers for holes were 0.7 eV too high on average, and Al₂O₃'s and HfO₂'s on silicon 0.9 to 2.3 eV too high. Nine of the alloy channels weren't compared, SiGe among them. The channel's gap, which the barrier for electrons subtracts, is unchecked, as are the density, the permittivity and the bonds.", "properties": {}}, "caveats": ["By our own rule, a cell is partly crystallised if its cations' strongest Bragg peak is over half a perfect crystal's. Glassy ones have 0.15 to 0.4 of it, and some lie between.", "The hybrid's gaps of these glasses can miss those of real films by about 2 eV either way. Silica's is 9.9 eV against a measured 8.9 (Afanas'ev and Stesmans, 2000)."], "quench_ps": 14.7, "partly_crystallised": false, "density_g_cm3": 5.512, "optical_permittivity_zz": 3.719, "gap_ev": {"r2scan": 4.409, "hse06": 5.338, "dielectric_dependent_pbe0": 6.263, "dielectric_dependent_pbe0_with_vibrations": 6.104}, "cations": {"B": {"anions_around": 3.083, "median_bond_angstrom": 1.386}, "La": {"anions_around": 7.179, "median_bond_angstrom": 2.5}}, "largest_force_left_ev_angstrom": 0.058, "structure_from_learned_potential": {"lattice_angstrom": [[11.449, 0.0, 0.0], [0.0, 11.449, 0.0], [0.0, 0.0, 11.449]], "sites_fractional": [["O", 0.1203, 0.5667, 0.2911], ["B", 0.8083, 0.1901, 0.3097], ["La", 0.1819, 0.8933, 0.8021], ["O", 0.8735, 0.2717, 0.8658], ["B", 0.3054, 0.6925, 0.5921], ["O", 0.5305, 0.9991, 0.6479], ["La", 0.382, 0.5106, 0.1291], ["B", 0.7213, 0.8171, 0.3677], ["O", 0.7672, 0.2534, 0.4018], ["La", 0.6077, 0.4052, 0.3844], ["La", 0.7685, 0.315, 0.6685], ["O", 0.078, 0.0083, 0.4985], ["O", 0.8236, 0.9928, 0.4679], ["O", 0.0975, 0.7747, 0.3112], ["O", 0.316, 0.6931, 0.4636], ["La", 0.4852, 0.752, 0.993], ["O", 0.1131, 0.4538, 0.8247], ["O", 0.3821, 0.3448, 0.5785], ["La", 0.1524, 0.2094, 0.1891], ["O", 0.422, 0.721, 0.643], ["O", 0.8312, 0.7799, 0.3337], ["La", 0.7622, 0.7313, 0.1178], ["O", 0.5612, 0.6574, 0.1586], ["O", 0.109, 0.8845, 0.0022], ["O", 0.3547, 0.0368, 0.5425], ["O", 0.94, 0.4451, 0.5926], ["O", 0.21, 0.526, 0.9976], ["O", 0.0389, 0.6458, 0.466], ["O", 0.1003, 0.068, 0.7474], ["La", 0.2058, 0.1763, 0.6043], ["La", 0.954, 0.9593, 0.32], ["La", 0.5998, 0.3721, 0.9683], ["O", 0.538, 0.7999, 0.7936], ["O", 0.965, 0.0381, 0.9884], ["O", 0.7935, 0.8635, 0.7476], ["O", 0.9839, 0.2444, 0.6251], ["La", 0.2756, 0.9375, 0.135], ["O", 0.2687, 0.5725, 0.6309], ["La", 0.8216, 0.6186, 0.4863], ["La", 0.9273, 0.0232, 0.6404], ["O", 0.0651, 0.638, 0.8967], ["O", 0.6216, 0.1534, 0.9762], ["O", 0.741, 0.1087, 0.6732], ["La", 0.2746, 0.4823, 0.44], ["B", 0.413, 0.0158, 0.6468], ["O", 0.3978, 0.3509, 0.98], ["La", 0.6463, 0.9825, 0.8234], ["La", 0.1028, 0.6922, 0.1047], ["B", 0.0859, 0.6635, 0.3578], ["O", 0.7175, 0.4415, 0.8155], ["La", 0.8801, 0.4929, 0.9297], ["La", 0.5724, 0.0236, 0.1513], ["O", 0.2152, 0.7773, 0.6262], ["La", 0.0697, 0.6191, 0.6722], ["O", 0.2084, 0.1298, 0.0157], ["O", 0.4264, 0.9652, 0.0079], ["La", 0.8299, 0.185, 0.0458], ["La", 0.383, 0.1551, 0.9198], ["O", 0.2557, 0.257, 0.7832], ["O", 0.3139, 0.7203, 0.1214], ["O", 0.9272, 0.5875, 0.112], ["O", 0.678, 0.499, 0.5672], ["La", 0.9199, 0.4281, 0.2319], ["B", 0.4282, 0.7652, 0.7542], ["O", 0.7788, 0.3813, 0.0836], ["O", 0.9378, 0.8694, 0.1138], ["B", 0.012, 0.35, 0.5737], ["O", 0.0196, 0.311, 0.0742], ["La", 0.2343, 0.8955, 0.4409], ["B", 0.0002, 0.9338, 0.0327], ["La", 0.0739, 0.2288, 0.8788], ["B", 0.4875, 0.3029, 0.6236], ["B", 0.8786, 0.7834, 0.7302], ["La", 0.6462, 0.6183, 0.753], ["O", 0.1449, 0.0233, 0.2629], ["O", 0.3391, 0.76, 0.8328], ["O", 0.3956, 0.1558, 0.1801], ["O", 0.9934, 0.8199, 0.7216], ["B", 0.1321, 0.5377, 0.9094], ["O", 0.7425, 0.6427, 0.9394], ["O", 0.3504, 0.0198, 0.7493], ["La", 0.3427, 0.4424, 0.7924], ["O", 0.4419, 0.5259, 0.3372], ["O", 0.4962, 0.5533, 0.8966], ["O", 0.6542, 0.8832, 0.293], ["O", 0.667, 0.7644, 0.4618], ["B", 0.4109, 0.2714, 0.206], ["O", 0.3942, 0.9048, 0.295], ["O", 0.5724, 0.2627, 0.547], ["O", 0.7675, 0.5137, 0.3257], ["O", 0.509, 0.3089, 0.7424], ["La", 0.6448, 0.0675, 0.4907], ["O", 0.5155, 0.3306, 0.195], ["O", 0.733, 0.1196, 0.246], ["La", 0.4881, 0.7315, 0.3397], ["O", 0.6555, 0.8876, 0.0229], ["O", 0.8559, 0.6668, 0.7033], ["O", 0.9225, 0.1958, 0.2673], ["O", 0.312, 0.3381, 0.243], ["O", 0.1161, 0.3573, 0.5123]]}, "structure_after_r2scan": {"lattice_angstrom": [[11.766, -0.049, -0.131], [-0.049, 11.327, 0.169], [-0.131, 0.169, 11.259]], "sites_fractional": [["O", 0.1208, 0.5653, 0.2954], ["B", 0.8051, 0.1898, 0.3124], ["La", 0.1815, 0.8835, 0.8001], ["O", 0.8788, 0.2791, 0.862], ["B", 0.3007, 0.6905, 0.588], ["O", 0.5238, 0.0148, 0.6555], ["La", 0.3834, 0.5117, 0.128], ["B", 0.7125, 0.8288, 0.3797], ["O", 0.7638, 0.254, 0.4032], ["La", 0.6094, 0.4102, 0.3839], ["La", 0.7734, 0.3155, 0.6705], ["O", 0.0778, 0.0046, 0.4989], ["O", 0.8255, 0.9964, 0.4677], ["O", 0.0973, 0.7758, 0.3086], ["O", 0.3088, 0.6916, 0.4578], ["La", 0.4852, 0.7569, 0.9937], ["O", 0.1156, 0.4517, 0.8238], ["O", 0.3887, 0.348, 0.5756], ["La", 0.1579, 0.2151, 0.1827], ["O", 0.4173, 0.7217, 0.6355], ["O", 0.8143, 0.7936, 0.3328], ["La", 0.7635, 0.7223, 0.1221], ["O", 0.56, 0.6614, 0.1653], ["O", 0.1052, 0.8855, 0.0013], ["O", 0.3576, 0.0434, 0.5296], ["O", 0.9413, 0.4411, 0.5892], ["O", 0.2079, 0.5155, 0.0048], ["O", 0.0287, 0.6459, 0.4618], ["O", 0.1005, 0.0619, 0.7514], ["La", 0.2029, 0.1686, 0.6033], ["La", 0.9559, 0.9621, 0.3207], ["La", 0.6008, 0.376, 0.9709], ["O", 0.5372, 0.8007, 0.7861], ["O", 0.9672, 0.0425, 0.9903], ["O", 0.7965, 0.8516, 0.7546], ["O", 0.9877, 0.2393, 0.6265], ["La", 0.2759, 0.9419, 0.1296], ["O", 0.2654, 0.5702, 0.6298], ["La", 0.8207, 0.622, 0.4839], ["La", 0.929, 0.0192, 0.642], ["O", 0.0758, 0.6378, 0.8936], ["O", 0.6285, 0.1519, 0.9742], ["O", 0.7462, 0.1041, 0.678], ["La", 0.2775, 0.4775, 0.4385], ["B", 0.409, 0.0239, 0.6403], ["O", 0.402, 0.3499, 0.9809], ["La", 0.652, 0.9808, 0.8255], ["La", 0.1049, 0.6888, 0.1041], ["B", 0.0841, 0.663, 0.3575], ["O", 0.7144, 0.4392, 0.8146], ["La", 0.8817, 0.4933, 0.9268], ["La", 0.5728, 0.0289, 0.1502], ["O", 0.2135, 0.7745, 0.6218], ["La", 0.07, 0.6126, 0.6674], ["O", 0.213, 0.1335, 0.0121], ["O", 0.4266, 0.9665, 0.0034], ["La", 0.834, 0.1856, 0.0467], ["La", 0.3844, 0.1568, 0.9091], ["O", 0.2523, 0.2591, 0.7784], ["O", 0.3119, 0.7195, 0.1107], ["O", 0.9298, 0.5863, 0.1103], ["O", 0.6806, 0.5029, 0.564], ["La", 0.9193, 0.4255, 0.2381], ["B", 0.4292, 0.7653, 0.7478], ["O", 0.7816, 0.3798, 0.084], ["O", 0.9374, 0.8668, 0.1126], ["B", 0.0134, 0.347, 0.5725], ["O", 0.0167, 0.3122, 0.076], ["La", 0.2343, 0.8973, 0.4353], ["B", 0.0002, 0.9338, 0.0329], ["La", 0.0742, 0.2273, 0.8744], ["B", 0.4891, 0.3025, 0.6263], ["B", 0.8816, 0.7748, 0.7345], ["La", 0.6502, 0.6235, 0.7511], ["O", 0.1459, 0.0259, 0.259], ["O", 0.3438, 0.7621, 0.8272], ["O", 0.3973, 0.1524, 0.1821], ["O", 0.9922, 0.8145, 0.7192], ["B", 0.1358, 0.5331, 0.9105], ["O", 0.7403, 0.6368, 0.9431], ["O", 0.337, 0.0233, 0.736], ["La", 0.3451, 0.4438, 0.7904], ["O", 0.4423, 0.5265, 0.3407], ["O", 0.4979, 0.5553, 0.8928], ["O", 0.6378, 0.9032, 0.3192], ["O", 0.669, 0.7663, 0.4765], ["B", 0.4128, 0.2677, 0.2101], ["O", 0.3879, 0.8969, 0.2939], ["O", 0.5746, 0.2659, 0.5527], ["O", 0.77, 0.5208, 0.3194], ["O", 0.5022, 0.3007, 0.7488], ["La", 0.6485, 0.0697, 0.4934], ["O", 0.5157, 0.3271, 0.2022], ["O", 0.7315, 0.1226, 0.2446], ["La", 0.4871, 0.7328, 0.3518], ["O", 0.6543, 0.8859, 0.0275], ["O", 0.8611, 0.6556, 0.7117], ["O", 0.9173, 0.1947, 0.2744], ["O", 0.3177, 0.3343, 0.2473], ["O", 0.114, 0.3577, 0.5109]]}, "run_times": ["r²SCAN and HSE06 on the channel's crystal in our DFT code (8 atoms): 26 s on 16 vCPUs (Intel Xeon).", "melt, quench and vibrations of the glass with PET-MAD, 6 runs (100 atoms): 1,218 to 2,133 s each on 4 vCPUs (AMD EPYC, Intel Xeon).", "r²SCAN relaxation of the glass in our DFT code, 6 runs (100 atoms): 133 to 934 s each on 16 vCPUs (AMD EPYC, Intel Xeon).", "levels of the glass in our DFT code, once with HSE06 and twice with dielectric-dependent PBE0, 6 runs (100 atoms): 219 to 405 s each on 16 vCPUs (AMD EPYC, Intel Xeon).", "melt and quench of the insulator on the channel with PET-MAD, 10 runs (214 atoms): 681 to 6,609 s each on 16 vCPUs (AMD EPYC, Intel Xeon).", "r²SCAN relaxation of the stack in our DFT code, 10 runs (214 atoms): 120 to 670 s each on 16 vCPUs (AMD EPYC, Intel Xeon)."]}